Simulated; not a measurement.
{"formula": "BaLa2ZnO5", "space_group": "I4/mcm", "property": "point defect", "of": {"defect": "Y on Ba's site"}, "method": {"name": "r²SCAN supercell at one k-point, searched from several starting structures in PBEsol, relaxed in VASP, given its energies by single points in our DFT code, corrected for its size, and set against HSE06's band edges", "program": "VASP 6.6.1 for the supercells' structures, with our DFT code for their energies, our DFT code for the band edges and the permittivity, and pydefect 0.10.1 for the correction", "known_error": "Twenty donors' levels were 0.15 eV from measured ones on average, but the seven deeper than 0.1 eV were 0.4 off and the worst 1.4; formation energies were 0.5 eV off for Schottky and Frenkel pairs, nearly all in halides, and a like calculation of neutral oxygen vacancies was 0.8 eV off. All those tests but the oxygen vacancies' had VASP's energies for the supercells, and not our DFT code's. The cells weren't relaxed again in our DFT code, which would usually change the energies only slightly."}, "notes": ["Charges from +1 to −1 were calculated, in a supercell of 72 atoms whose images lie 9.8 Å apart. There, at one mean-value k-point, away from Γ, VASP relaxed eleven defect structures with PBEsol, and then, with r²SCAN, the best at each charge that the defect held. A relaxation stops, often at its first step in the second functional, once it is predicted to gain under 4 meV more in the first or 8 meV in the second, and that gain is counted. One that runs out of steps may have up to 50 meV left. The size correction (after Kumagai and Oba) uses a static permittivity of 25 to 34 by axis.", "Only the nearest neighbours are listed, so longer bonds may be left out. Where Y has a partly filled d shell, its levels are less sure, since r²SCAN misplaces such a shell. HSE06 often makes so wide a gap too narrow, by a few tenths of an eV or, in the widest, by over 2 eV, so levels may lie further from one edge or both than is given, and one just inside the true gap may be missed. The edges' error also passes into the formation energies of charged states, and of those with a shallow or localised carrier.", "The remaining notes are on the crystal's structure and ground state.", "The gap in r²SCAN is typically 20 to 30% too narrow, by our tests."], "caution": "Some of these results are doubtful; see the notes after them.", "values": {"host_band_gap_eV": 4.65, "stable_charges": [1, 0], "further_charges_may_be_stable": true, "transition_levels": [{"charges": "+1/0", "above_valence_band_eV": null, "below_conduction_band_eV": null}], "formation_energy_with_fermi_level_at_valence_band_top_eV": {"+1": -0.77, "0": null}, "formation_energy_with_fermi_level_in_mid_gap_eV": 1.56, "growth_for_these_energies": {"favours_the_defect": "most", "chemical_potentials_from_elements_at_0_K_eV": {"Y": -4.81, "Ba": -2.69}, "in_equilibrium_with": ["solid La₂O₃ from the Materials Project", "solid BaZn₁₃ from the Materials Project", "solid Y₂O₃ from the Materials Project", "solid ZnO from the Materials Project"]}, "unpaired_electrons": {"+1": 0, "0": 1}}, "structure": {"cell": {"a": 6.905, "c": 11.588}, "sites": [["Ba", "4a", 0, 0, 0.25], ["La", "8h", 0.1747, 0.6747, 0], ["Zn", "4b", 0, 0.5, 0.25], ["O", "4c", 0, 0, 0], ["O", "16l", 0.1452, 0.6452, 0.3661]], "relaxed_in": "r²SCAN", "starting_structure": "a measured one from the Crystallography Open Database"}, "ground_state": {"method": "r²SCAN", "program": "our DFT code", "energy_above_hull_meV_per_atom": 0, "magnetic_order": "none"}, "notes_on_the_results": {"notes": ["Aligned by the mean electrostatic potential, HSE06's valence-band top lies 0.75 eV below r²SCAN's, and its conduction-band bottom 0.29 eV above r²SCAN's, whose gap is 3.61 eV with the supercell's settings. Unless it is said below, a deep level stays put while those edges move, so its depth changes by that edge's shift.", "The formation energies and levels are from single points in our DFT code with r²SCAN, at the same k-point, on the structures that VASP relaxed: the perfect cell's and the defect's at charges of +1, 0 and −1, and also as the trapped electron distorts it. The elements' energies are our DFT code's too, as the chemical potentials are. The structures, the spins, the orbitals that decide which states count and the relaxation that follows a capture are VASP's. So are r²SCAN's own gap and band edges above.", "At a charge of +1, it has 5 O at 2.32 Å and 4 Zn at 3.44 Å, where Ba had 10 O at 2.90 to 2.97 Å and 4 Zn at 3.45 Å (of which 5 O are now 3.31 to 3.43 Å away), and lies 0.5 Å off the site. At a charge of −1, it has 5 O at 2.31 to 2.99 Å and 3 Zn at 3.04 to 3.39 Å, where Ba had 10 O at 2.90 to 2.97 Å and 4 Zn at 3.45 Å (of which 1 Zn is now 4.02 Å away and 5 O are now 3.22 to 4.02 Å away), and lies 0.6 Å off the site. At a charge of 0 the defect has the localised electron. 28% of its orbital is on one La, with 43% in all on four more La nearby. The first La's 8 bonds to O, of 2.30 to 3.17 Å, change by between −0.09 and +0.06 Å.", "The following capture's numbers are only for information, and aren't settled, since the energy of one of its two charges isn't. At a charge of 0 the defect can capture a hole from the valence-band top, which frees 4.43 eV. The atoms then move, by 1.9 amu^½ Å in mass-weighted distance, and give 0.51 eV to phonons, so the emission peaks at 3.93 eV. Of that relaxation, 0.30 eV is the correction for the cell's size, mostly for the ions' polarisation beyond it. The motion and its forces are only those within the cell. By the forces that set off that motion, the phonons' mean energy is 48 meV, and so the Huang–Rhys factor is 11. That makes the band 0.37 eV wide at half its height in the cold, and 0.43 eV at 300 K. The two states' parabolas cross 7.6 eV up, which is the classical barrier to capture without light. Any error in HSE06's gap passes into these energies.", "Much of the conduction-band bottom lies on La, whose 4f levels r²SCAN misplaces, so the defect's levels are less sure than usual. At a charge of −1 the extra electrons spread widely from each of the search's usual starting structures that settled in PBEsol, whose conduction band lies too low. So four distorted starting structures were relaxed again at a k-point where that band lies 0.55 eV higher. The lowest structure that kept those electrons localised was relaxed in r²SCAN at the usual k-point, and kept them there too.", "At a charge of 0 the electron settles on La, whose empty 4f levels r²SCAN puts too low, so that charge's energy and levels aren't settled. Whether a charge more negative than 0 is stable isn't known, since that turns on an energy that this method can't give.", "These numbers aren't settled, and are only for information. With the Fermi level at the valence-band top, the formation energy came out at 3.66 eV at a charge of 0 and 8.23 eV at −1. A localised carrier's energy is from an orbital of the distorted cell without it, and moves with its band edge from r²SCAN to HSE06. Counted from the valence-band top, the runs put the level (+1/0) at 4.43 eV and the level (0/−1) at 4.57 eV.", "O₂ is taken as no richer than at 1000 K and 1 bar, and all else is at 0 K. With the Fermi level less than 0.77 eV above the valence-band top its energy is below zero, so it would form until it had pushed the Fermi level back.", "Since r²SCAN puts La's 4f levels too low, the charge of 0 may not be stable at all."]}, "run_times": {"this_property": ["Our DFT code, r²SCAN single point, 6 runs: from 10 s (18 atoms, 32 k-points) to 87 s (72 atoms, 1 k-point, spin-polarised) on 4 vCPUs, summing to 4.7 min.", "Our DFT code, HSE06 single point with band energies (18 atoms, 16 k-points, bands at 1 k-point): 37 s on 16 vCPUs (AMD EPYC).", "Our DFT code, r²SCAN single point with band energies, 2 runs (18 atoms, 75 k-points): 11 s (bands at 4 k-points) and 25 s (bands at 14 k-points) on 4 vCPUs.", "Our DFT code, r²SCAN DFPT Γ-point phonons, permittivity and Born charges with their ground state (18 atoms, 32 k-points, further k-points of its own for the field's response): 23 s on 16 vCPUs (AMD EPYC).", "pydefect, finite-size charge corrections, 19 runs: 2 to 3 s each on 4 vCPUs, summing to 48 s.", "Its runs, timed or not, include those on the perfect crystal, and any on an element, but not those behind its hull of competing phases."]}}